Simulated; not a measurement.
{"formula": "CeSe4Cl6", "space_group": "P-1", "property": "band gap", "method": {"name": "HSE06, without phonons or spin–orbit coupling, but for the values that name the coupling", "program": "dft", "known_error": ""}, "notes": ["Coordinates of k are in the reciprocal axes of the conventional cell."], "caution": "The crystal's structure or ground state is in some doubt; see the notes after the results.", "values": {"band_gap_eV": 2.14, "gap_type": "indirect", "valence_top_at": "zone-boundary point k = (0, 0, 0.5)", "conduction_bottom_at": "zone-boundary point k = (0, 0.5, 0)", "least_direct_gap_eV": 2.28, "least_direct_gap_at": "zone-boundary point k = (0.5, 0, 0)", "band_gap_with_spin_orbit_eV": 2.07}, "structure": {"cell": {"a": 7.242, "b": 7.302, "c": 8.103, "alpha": 60.79, "beta": 83, "gamma": 60.57}, "sites": [["Ce", "1a", 0, 0, 0], ["Se", "2i", 0.3409, 0.239, 0.3036], ["Se", "2i", 0.3776, 0.8613, 0.5039], ["Cl", "2i", 0.0264, 0.7824, 0.8068], ["Cl", "2i", 0.1301, 0.268, 0.7338], ["Cl", "2i", 0.4082, 0.6696, 0.1571]], "relaxed_in": "r²SCAN+rVV10", "starting_structure": "a calculated one from the Alexandria database"}, "ground_state": {"method": "r²SCAN+rVV10", "program": "dft", "energy_above_hull_meV_per_atom": 30, "band_gap_eV": 1.58, "magnetic_order": "none"}, "notes_on_the_results": {"notes": ["The gap with spin–orbit coupling is HSE06's, less the 0.07 eV that the coupling takes from the gap in r²SCAN on this structure.", "The remaining notes are on the crystal's structure and ground state.", "The crystal's relaxation moved far from the starting structure."]}, "run_times": {"this_property": ["HSE06 single point with band energies (11 atoms, 36 k-points, bands at 6 k-points): 3.1 min on 16 vCPUs (Intel Xeon).", "r²SCAN single point (11 atoms, 36 k-points): 17 s on 4 vCPUs (Intel Xeon).", "r²SCAN single point (11 atoms, 5×5×5 k-mesh): 11 s on 16 vCPUs (Intel Xeon).", "r²SCAN single point with band energies, 2 runs (11 atoms, 36 k-points): 11 s (bands at 52 k-points) and 14 s (bands at 125 k-points) on 16 vCPUs (Intel Xeon).", "r²SCAN+SOC single point with band energies (11 atoms, 36 k-points, with a search for the band edges over many further k-points): 27 s on 16 vCPUs (Intel Xeon).", "Together these used 67 vCPU-minutes.", "Of these, the runs added for a study of the band edges with spin–orbit coupling (methods run: r²SCAN, r²SCAN+SOC) used 18 vCPU-minutes.", "A calculation may also rest on runs that weren't added for it."]}}